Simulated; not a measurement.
{"formula": "BaAuSF", "space_group": "Cmme", "property": "point defect", "of": {"defect": "O on F's site"}, "method": {"name": "HSE06 supercell at one k-point, with the atoms held where r²SCAN left them after a search in PBEsol, and corrected for its size", "program": "VASP 6.6.1, with our DFT code for the band gap and the permittivities, and pydefect 0.10.1 for the correction"}, "notes": ["Charges from +1 to −1 were calculated, in a supercell of 48 atoms whose images lie 9.9 Å apart. There, at one mean-value k-point, away from Γ, VASP relaxed seven defect structures with PBEsol, and then, with r²SCAN, the best at each charge that the defect held. A relaxation stops, often at its first step in the second functional, once it is predicted to gain under 4 meV more in the first or 8 meV in the second, and that gain is counted. One that runs out of steps may have up to 50 meV left. The size correction (after Kumagai and Oba) uses a static permittivity of 10.0 to 11.9 by axis.", "Only the nearest neighbours are listed, so longer bonds may be left out.", "A shallow level's depth isn't the hybrid's own, since the model takes its mass and permittivity from the study in r²SCAN.", "The remaining notes are on the crystal's structure and ground state.", "In our tests on compounds of Rh, Ir, Pd, Pt or Au with oxygen or a halogen, the gap in r²SCAN was typically 30 to 50% narrower than HSE06's, which may itself be too wide.", "With spin–orbit coupling a gap in r²SCAN is usually too narrow, so it needn't be nearer the real one than the gap without."], "caution": "Some of these results are doubtful; see the notes after them.", "structure": {"cell": {"a": 6.247, "b": 6.217, "c": 9.185}, "sites": [["Ba", "4g", 0, 0.25, 0.3389], ["Au", "4e", 0.25, 0.25, 0], ["S", "4g", 0, 0.25, 0.8078], ["F", "4b", 0.25, 0, 0.5]], "relaxed_in": "r²SCAN", "starting_structure": "a guess, made by putting other elements into another crystal's structure, and relaxing or resizing it with learned potentials"}, "values": {"host_band_gap_eV": 2.36, "stable_charges": [0, -1], "transition_levels": [{"charges": "0/-1", "above_valence_band_eV": 0.05, "below_conduction_band_eV": 2.31, "kind": "shallow acceptor"}]}, "ground_state": {"method": "r²SCAN", "program": "our DFT code", "energy_above_hull_meV_per_atom": 0, "magnetic_order": "none"}, "notes_on_the_results": {"notes": ["VASP then ran HSE06 on two of the defect's structures and on the perfect cell, with the atoms held. Those are the states that were stable in r²SCAN or might become so, and the hybrid hasn't tested any other charge. The valence-band top is the perfect cell's highest level, moved by r²SCAN's step from its k-point to the true top, and the gap of 2.4 eV is HSE06's by our DFT code. These values leave out spin–orbit coupling, which narrows the ground state's gap by 0.19 eV.", "As the Fermi level rises through the gap, the defect's charge goes from 0 to −1. (0/−1) is shallow: no deeper state of its hole was found, and a hydrogen-like model with a calculated band mass of 0.43 free-electron masses binds it by roughly 0.05 eV. No positive state was found to be stable in the gap.", "Counting from the valence-band top, the study from r²SCAN's energies, in the same gap, has (0/−1) shallow, about 0.05 eV from the valence-band top by a hydrogen-like model.", "At a charge of −1, it has 4 Ba at 2.51 Å and 4 F at 3.20 Å, where F had 4 Ba at 2.65 Å and 4 F at 3.12 Å.", "In HSE06 some of the charge is in a band at a charge of 0, so that state is left out.", "These further numbers aren't settled. A state at a charge of 0 isn't counted, since some of the charge is in a band. If it is counted, then by HSE06's own states, at 0 and −1, (0/−1) lies 0.21 eV inside the valence band. The energy of so spread a hole depends on the cell. At its one k-point, the perfect crystal's highest filled level lies 0.52 eV below the valence-band top, and the hole gains up to 0.12 eV by exchange with itself."], "on_the_method": {"known_error": "Only two deep acceptors' levels were checked, which were 0.06 and 0.13 eV deeper than measured."}}, "run_times": {"this_property": ["Our DFT code, HSE06 single point with band energies (8 atoms, 75 k-points, bands at 2 k-points): 29 s on 16 vCPUs (AMD EPYC).", "Our DFT code, r²SCAN single point with band energies (8 atoms, 128 k-points, bands at 4 k-points): 15 s on 4 vCPUs (Intel Xeon).", "Our DFT code, r²SCAN DFPT Γ-point phonons, permittivity and Born charges with their ground state (8 atoms, 72 k-points, further k-points of its own for the field's response): 55 s on 16 vCPUs (AMD EPYC).", "pydefect, finite-size charge corrections, 10 runs: 2 to 3 s each on 4 vCPUs, summing to 21 s.", "Its runs, timed or not, include those on the perfect crystal, and the semilocal search for the defect's structures."]}}